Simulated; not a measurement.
{"subject": "a clean grain boundary", "material": "Al (fcc)", "boundary": "Σ11 (110) twist boundary", "method": "Plane-wave PAW DFT in our DFT code, at 0 K, without vibrations or spin–orbit coupling. The cell is a periodic bicrystal of 228 atoms, with two equivalent boundaries about 15 Å apart. r²SCAN relaxed its atoms (to 0.01 eV/Å, from a shaken start in place of the program's test for saddles) and its third vector, with the other two held at r²SCAN's bulk lattice. The boundary's energy is the bicrystal's excess over the perfect crystal, on the same k-points in the plane. The work of separation is the energy to part one boundary into two faces in the same repeat, so it has no plastic work and no larger reconstruction. The faces are as the cut leaves them, and may keep part of the boundary. r²SCAN relaxed the faces on a coarser mesh, and their energy is on the bicrystal's. The values in PBEsol and RPBE are single points on r²SCAN's structures, scaled evenly to each method's own bulk volume. The bicrystal's mesh has 32 k-points, a Gaussian smearing of 0.15 eV is extrapolated to none, and the smooth cutoff's middle is 450 eV in r²SCAN, 450 eV in PBEsol and 450 eV in RPBE. The search for lower electronic states was on for these energies.", "search": "Potentials only proposed the structures. 3,717 trials, many with annealing, varied the grains' slide and the boundary's number of atoms, in one coincidence cell alone. Most ran on the learned potential NEP89, and the learned potential PET-MAD ranked the best. The first two searches, which were independent, ended on the same energy. r²SCAN relaxed 3 candidates, and this is the lowest that ended soundly, or the simplest within 0.003 J/m² plus 0.7% of it. The cut is the weakest that the potential found among 142 flat and wavy ones, with the two weakest compared in r²SCAN.", "lab_check": "This sort missed its lab check, of clean boundaries in metals. The median of three of our higher-energy boundaries stood for a polycrystal. The energies were measured hot, and ours are at 0 K. Works of separation are unchecked.", "our_tests": "These are of samples from all our crystals. Of 62 boundaries searched again, about three times as long and from other seeds, 4 fell by 3 to 5% in energy and no other by over 1%. In 30, grains 1.7 times as thick changed the energy by 1.3% on average (at most 6.5%), and the excess volume by 0.03 Å (10% of its mean). Relaxing 13 again, with no symmetry and the program's own tolerances and test for saddles, left 12 within 0.5%, while one grain of the other transformed. On six, VASP's r²SCAN was within 3% of our DFT code's in the work of separation, and in the energy within 4%, or 0.003 J/m² for a twin of 0.02.", "geometry": {"disorientation_deg": 50.5, "lower_grain's_directions": {"x": "[1-13]", "y": "[3-3-2]"}, "r²SCAN_lattice_constants_A": [3.995, 3.995, 3.995], "in_series": ["twist on (110), at 50.5° (the twist angle)"]}, "boundary_energy_J_m2": {"r²SCAN": 0.691, "PBEsol": 0.578, "RPBE": 0.514}, "r²SCAN_plain_faces": {"about": "r²SCAN relaxed the perfect crystal's slab, 14 Å thick or more and in its smallest repeat, at the flat cut on this plane that the potential found weakest. Where the grains' planes differ, it's the mean of their two slabs. The work to those faces is the work of that cleaving less the boundary's energy.", "work_of_cleaving_the_perfect_crystal_J_m2": 2.2, "work_of_separation_to_those_faces_J_m2": 1.51}, "r²SCAN_form": {"about": "A bond joins atoms within 3.41 Å. An atom is disturbed if its nearest shells, of twelve or more atoms, lie, as a root mean square, over a tenth of the shortest bond from their places in either grain. A hole's radius is the distance from its middle to the nearest nucleus. Counts are for one boundary.", "excess_volume_A3_per_A2": 0.44, "repeat_in_coincidence_cells": 1, "repeat's_area_A2": 124.1, "the_boundary's_plane_is": "no mirror or glide plane", "disturbed_atoms_per_nm2": 40.3, "net_bonds_missing_per_nm2": 14.5, "bonds_cut_in_separation_per_nm2": 47.5, "shortest_distances_A": {"bicrystal": {"Al–Al": 2.61}, "bulk": {"Al–Al": 2.82}}, "roomiest_hole's_radius_A": {"bicrystal": 2.17, "bulk": 2.0}}, "r²SCAN_sites": {"about": "The 12 most disturbed of the boundary's unlike sites, and then the bulk's.", "columns": ["element", "height_over_the_boundary_A", "in_each_repeat", "bonds", "shortest_bond_A", "mean_bond_A", "voronoi_volume_A3"], "rows": [["Al", 1.35, 2, 11, 2.63, 2.83, 16.3], ["Al", 1.35, 2, 11, 2.64, 2.82, 16.1], ["Al", 0.0, 1, 10, 2.63, 2.78, 16.4], ["Al", 0.0, 1, 10, 2.64, 2.77, 16.2], ["Al", 0.44, 2, 12, 2.72, 2.97, 18.7], ["Al", 0.47, 2, 12, 2.72, 2.97, 18.7], ["Al", 0.2, 2, 11, 2.69, 2.85, 17.1], ["Al", 0.22, 2, 11, 2.68, 2.87, 17.3], ["Al", 2.68, 2, 11, 2.71, 2.79, 16.0], ["Al", 2.69, 2, 11, 2.7, 2.79, 15.9], ["Al", 2.66, 2, 11, 2.66, 2.81, 16.3], ["Al", 1.28, 2, 11, 2.62, 2.83, 16.5], ["Al", "bulk", null, 12, 2.82, 2.82, 15.9]]}, "r²SCAN_other_forms": [{"repeat_in_coincidence_cells": 1, "boundary_energy_J_m2": 0.695, "excess_volume_A3_per_A2": 0.46}, {"repeat_in_coincidence_cells": 1, "boundary_energy_J_m2": 0.696, "excess_volume_A3_per_A2": 0.36}], "r²SCAN_structure": {"about": "The relaxed bicrystal, in Cartesian Å. One boundary lies at z = 15.07, and the other at about 0.", "cell": [[13.249, 0.0, 0.0], [0.0, 9.368, 0.0], [6.149, 0.0, 30.145]], "atoms": ["Al 11.71 4.87 0.00", "Al 5.09 7.53 0.00", "Al 7.64 2.67 0.20", "Al 9.13 0.35 0.22", "Al 10.15 7.05 0.44", "Al 6.61 5.33 0.47", "Al 3.80 0.55 0.88", "Al 13.02 2.45 0.89", "Al 1.21 4.91 1.17", "Al 2.38 7.46 1.18", "Al 12.00 9.13 1.28", "Al 4.84 3.21 1.28", "Al 9.58 4.13 1.35", "Al 7.26 8.17 1.35", "Al 6.11 1.08 2.44", "Al 10.75 1.89 2.48", "Al 3.67 5.37 2.48", "Al 13.18 7.00 2.51", "Al 1.22 0.24 2.54", "Al 2.37 2.76 2.55", "Al 12.03 4.47 2.65", "Al 4.81 7.90 2.65", "Al 8.44 6.17 2.66", "Al 9.63 8.70 2.68", "Al 7.21 3.64 2.69", "Al 3.63 0.66 3.91", "Al 13.22 2.33 3.92", "Al 1.23 4.90 3.97", "Al 2.37 7.46 3.97", "Al 6.00 5.76 3.97", "Al 8.43 1.49 3.99", "Al 10.85 6.59 4.00", "Al 4.79 3.20 4.01", "Al 12.06 9.15 4.02", "Al 7.22 8.31 4.06", "Al 9.64 4.03 4.07", "Al 6.01 1.08 5.38", "Al 3.60 5.34 5.38", "Al 2.39 2.77 5.39", "Al 1.21 0.22 5.39", "Al 10.85 1.90 5.40", "Al 13.25 7.02 5.41", "Al 4.80 7.89 5.43", "Al 12.06 4.46 5.44", "Al 8.43 6.17 5.45", "Al 7.22 3.62 5.45", "Al 9.64 8.72 5.46", "Al 3.61 0.65 6.79", "Al 6.02 5.76 6.81", "Al 13.25 2.34 6.81", "Al 14.45 4.90 6.81", "Al 8.44 1.49 6.82", "Al 4.80 3.20 6.82", "Al 2.40 7.46 6.82", "Al 10.85 6.59 6.84", "Al 12.05 9.15 6.84", "Al 7.22 8.31 6.86", "Al 9.64 4.04 6.86", "Al 3.61 5.33 8.21", "Al 6.03 1.06 8.21", "Al 14.45 0.22 8.23", "Al 2.40 2.77 8.24", "Al 10.85 1.91 8.25", "Al 4.81 7.88 8.25", "Al 8.44 6.17 8.25", "Al 12.04 4.47 8.26", "Al 13.25 7.03 8.26", "Al 7.23 3.61 8.26", "Al 9.64 8.72 8.28", "Al 3.61 0.64 9.61", "Al 6.03 5.74 9.62", "Al 4.82 3.19 9.63", "Al 14.44 4.91 9.63", "Al 8.45 1.47 9.64", "Al 13.24 2.35 9.67", "Al 2.40 7.47 9.67", "Al 12.04 9.15 9.68", "Al 10.86 6.60 9.68", "Al 9.65 4.03 9.69", "Al 7.24 8.29 9.69", "Al 3.61 5.34 11.01", "Al 6.03 1.05 11.01", "Al 14.44 0.22 11.06", "Al 8.45 6.17 11.06", "Al 2.40 2.78 11.07", "Al 4.82 7.88 11.08", "Al 7.25 3.60 11.10", "Al 10.88 1.90 11.10", "Al 12.02 4.47 11.11", "Al 13.28 7.03 11.15", "Al 9.62 8.71 11.17", "Al 6.03 5.73 12.39", "Al 3.62 0.67 12.39", "Al 4.81 3.20 12.42", "Al 8.44 1.47 12.42", "Al 14.47 4.90 12.42", "Al 10.88 6.61 12.52", "Al 12.03 9.13 12.53", "Al 13.32 2.37 12.56", "Al 9.58 4.00 12.59", "Al 15.75 7.48 12.59", "Al 7.14 8.28 12.63", "Al 5.99 1.20 13.72", "Al 3.67 5.24 13.72", "Al 8.41 6.15 13.79", "Al 14.50 0.23 13.80", "Al 10.87 1.91 13.89", "Al 12.04 4.46 13.91", "Al 13.48 6.92 14.18", "Al 9.45 8.82 14.19", "Al 6.63 4.04 14.60", "Al 3.10 2.32 14.64", "Al 4.11 9.02 14.85", "Al 5.61 6.69 14.87", "Al 14.79 4.50 15.07", "Al 8.16 1.84 15.07", "Al 10.71 6.69 15.28", "Al 12.21 9.02 15.29", "Al 13.23 2.32 15.51", "Al 9.69 4.04 15.54", "Al 6.87 8.82 15.96", "Al 16.09 6.92 15.97", "Al 4.28 4.46 16.24", "Al 5.45 1.91 16.25", "Al 15.07 0.23 16.35", "Al 7.91 6.15 16.35", "Al 12.65 5.24 16.42", "Al 10.33 1.20 16.43", "Al 9.19 8.28 17.52", "Al 13.82 7.48 17.55", "Al 6.74 4.00 17.56", "Al 16.25 2.37 17.58", "Al 4.30 9.13 17.62", "Al 5.44 6.61 17.62", "Al 15.10 4.90 17.72", "Al 7.88 1.47 17.72", "Al 11.51 3.20 17.73", "Al 12.71 0.67 17.76", "Al 10.29 5.73 17.76", "Al 6.71 8.71 18.98", "Al 16.29 7.03 18.99", "Al 4.30 4.47 19.04", "Al 5.45 1.90 19.05", "Al 9.08 3.60 19.05", "Al 11.50 7.88 19.06", "Al 13.93 2.78 19.07", "Al 7.87 6.17 19.08", "Al 15.13 0.22 19.09", "Al 10.29 1.05 19.14", "Al 12.72 5.34 19.14", "Al 9.09 8.29 20.45", "Al 6.68 4.03 20.46", "Al 5.46 6.60 20.46", "Al 4.28 9.15 20.46", "Al 13.92 7.47 20.48", "Al 16.33 2.35 20.48", "Al 7.87 1.47 20.50", "Al 15.13 4.91 20.51", "Al 11.51 3.19 20.52", "Al 10.29 5.74 20.53", "Al 12.72 0.64 20.53", "Al 6.68 8.72 21.86", "Al 9.09 3.61 21.88", "Al 16.32 7.03 21.88", "Al 17.53 4.47 21.89", "Al 7.88 6.17 21.89", "Al 11.51 7.88 21.89", "Al 5.47 1.91 21.89", "Al 13.92 2.77 21.91", "Al 15.13 0.22 21.91", "Al 10.30 1.06 21.93", "Al 12.72 5.33 21.94", "Al 6.68 4.04 23.28", "Al 9.10 8.31 23.28", "Al 17.52 9.15 23.30", "Al 5.47 6.59 23.31", "Al 13.92 7.46 23.32", "Al 11.52 3.20 23.33", "Al 7.89 1.49 23.33", "Al 15.12 4.90 23.33", "Al 10.31 5.76 23.33", "Al 16.32 2.34 23.33", "Al 12.72 0.65 23.35", "Al 6.68 8.72 24.68", "Al 9.10 3.62 24.69", "Al 7.89 6.17 24.70", "Al 17.52 4.46 24.71", "Al 11.52 7.89 24.71", "Al 16.32 7.02 24.74", "Al 5.48 1.90 24.74", "Al 15.11 0.22 24.75", "Al 13.93 2.77 24.76", "Al 12.72 5.34 24.76", "Al 10.31 1.08 24.76", "Al 6.68 4.03 26.08", "Al 9.11 8.31 26.08", "Al 17.52 9.15 26.13", "Al 11.53 3.20 26.14", "Al 5.47 6.59 26.15", "Al 7.90 1.49 26.16", "Al 10.32 5.76 26.17", "Al 13.95 7.46 26.17", "Al 15.10 4.90 26.18", "Al 16.36 2.33 26.23", "Al 12.69 0.66 26.24", "Al 9.11 3.64 27.46", "Al 6.69 8.70 27.46", "Al 7.89 6.17 27.49", "Al 11.51 7.90 27.49", "Al 17.54 4.47 27.49", "Al 13.95 2.76 27.60", "Al 15.10 0.24 27.60", "Al 16.39 7.00 27.64", "Al 12.65 5.37 27.66", "Al 18.83 1.89 27.67", "Al 10.21 1.08 27.70", "Al 9.07 8.17 28.79", "Al 6.74 4.13 28.79", "Al 11.48 3.21 28.86", "Al 17.57 9.13 28.87", "Al 13.95 7.46 28.97", "Al 15.11 4.91 28.98", "Al 16.55 2.45 29.25", "Al 12.53 0.55 29.26", "Al 9.71 5.33 29.68", "Al 6.17 7.05 29.71", "Al 7.19 0.35 29.92", "Al 8.69 2.67 29.94"]}, "run_times": ["search for the boundary's low forms, on the learned potential NEP89 (in LAMMPS) and the learned potential PET-MAD, 2 runs: 2,287 to 2,331 s each on 16 vCPUs (AMD EPYC).", "r²SCAN relaxation of the bulk, in our DFT code (1 atoms): 8 s on 16 vCPUs (AMD EPYC).", "r²SCAN relaxation of one form of the boundary, with single points of it and of the perfect crystal, in our DFT code, 3 runs (228 to 232 atoms): 302 to 440 s each on 32 vCPUs (AMD EPYC 9755).", "r²SCAN single points of the bicrystal and the perfect crystal, in our DFT code, 3 runs (228 to 232 atoms): 431 to 682 s each on 32 vCPUs (AMD EPYC 9755, Intel Xeon).", "search for the weakest cut, on the learned potential PET-MAD (228 atoms): 359 s on 16 vCPUs (AMD EPYC).", "r²SCAN relaxation and single point of the cleaved cell, in our DFT code, 2 runs (228 atoms): 495 to 640 s each on 32 vCPUs (Intel Xeon).", "PBEsol relaxation of the bulk, in our DFT code (1 atoms): 8 s on 16 vCPUs (AMD EPYC).", "PBEsol single points of the bicrystal and the perfect crystal, in our DFT code (228 atoms): 198 s on 32 vCPUs (Intel Xeon).", "PBEsol single point of the cleaved cell, in our DFT code (228 atoms): 188 s on 32 vCPUs (AMD EPYC).", "RPBE relaxation of the bulk, in our DFT code (1 atoms): 9 s on 16 vCPUs (AMD EPYC).", "RPBE single points of the bicrystal and the perfect crystal, in our DFT code (228 atoms): 268 s on 32 vCPUs (Intel Xeon).", "RPBE single point of the cleaved cell, in our DFT code (228 atoms): 281 s on 32 vCPUs (Intel Xeon).", "search for the perfect crystal's weakest flat cut, on the learned potential PET-MAD (10 atoms): 20 s on 8 vCPUs (AMD EPYC).", "r²SCAN relaxation and single point of the cleaved cell, in our DFT code (10 atoms): 40 s on 8 vCPUs (Intel Xeon)."]}